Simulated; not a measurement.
{"material": "amorphous Si₅₃Al₄₇ oxynitride with 22% N", "family": "silicate glasses and oxynitrides", "design": {"base": "Si", "second": "Al", "second_percent": 47, "third": null, "third_percent": 0, "fourth": null, "fourth_percent": 0, "nitrogen": 22}, "nominal_atomic_percent": {"Al": 18.15, "N": 13.51, "O": 47.89, "Si": 20.46}, "method": "One cell of this glass, which learned potentials quenched from the melt and DFT then relaxed. One cell's values scatter about the glass's. Springs kept the hot anions from pairing. So fast a quench leaves more disorder than a real glass has, and the composition may really crystallise or unmix. VASP then calculated the cells in r²SCAN+rVV10 at one k-point, without spin. A cell counts as relaxed if no force is over 0.15 eV/Å. A learned potential proposes how the ions follow a strain or a field, and directions in which it slides are pinned. That can leave one cell's modulus a fifth too high. The moduli are Voigt's averages, an upper bound. Neighbours are counted within 1.32 times the cation's usual distance to its three nearest anions, and their means are over the cations. The mean bond length averages each kind of bond's median. The formation energy is from the elements' crystals and molecules, whose runs had their own cutoff and k-meshes, with no correction. The electrons' responses are plain r²SCAN's. The spectrum is of independent electrons on a finer mesh, with the empty bands raised by HSE06's shift. Tauc's line is fitted where α is 30,000 to 200,000 per cm, and no gap is given where it ends well below the cells' lowest transitions. The index is at 633 nm, from ε∞ in a finite field, with that spectrum's dispersion.", "check_against_measurements": {"summary": "Against measurements on dense films and bulk glasses of oxides and oxynitrides, this method's mean error, and its root-mean-square error in a change, were: density 1% low and 5% (45 cases); Young's modulus 18% low and 21% (29 cases); index 1% high and 3% (34 cases); dielectric constant κ 3% low and 37% (76 cases); Tauc gap 13% low and 23% (31 cases, and 1 with no value). Over amorphous materials of all sorts, they were 1% high and 2% for 50 bond lengths, and 1% high and 13% for 53 coordination numbers. No formation energy or thermal conductivity was compared.", "properties": {"density": {"bar": "met", "least_change_taken_as_resolved": "12%"}, "Young's modulus": {"bar": "missed, with an error in a change of 21% (23% among films), against a bar of 11% and 64% for predicting no change", "least_change_taken_as_resolved": "26%"}, "refractive index": {"bar": "missed, with an error in a change of 4.1% among films, against a bar of 3.5% and 19% for predicting no change", "least_change_taken_as_resolved": "7%"}, "dielectric constant κ": {"bar": "missed, with an error in a change of 37% (45% among films), against a bar of 15% and 90% for predicting no change", "least_change_taken_as_resolved": "57%"}, "Tauc gap": {"bar": "missed, with an error in a change of 23%, against a bar of 9% and 39% for predicting no change", "least_change_taken_as_resolved": "26%"}, "mean bond length": {"bar": "missed, with an error in a change of 2.7% among films, against a bar of 2% and 22% for predicting no change", "least_change_taken_as_resolved": "4%"}, "mean coordination number": {"bar": "missed, with an error in a change of 13% (15% among films), against a bar of 10% and 69% for predicting no change", "least_change_taken_as_resolved": "17%"}}}, "atoms_in_the_cell": {"Al": 18, "N": 14, "O": 48, "Si": 21}, "density_g_per_cm3": 2.833, "youngs_modulus_gpa": 113.53, "mean_coordination": 4.154, "mean_bond_length_angstrom": 1.747, "formation_energy_ev_per_atom": -2.548, "static_dielectric_constant": 7.56, "refractive_index": 1.694, "tauc_gap_ev": 4.926, "bulk_modulus_gpa": 72.398, "shear_modulus_gpa": 45.828, "electronic_dielectric_constant": 2.819, "hse06_gap_between_levels_at_gamma_ev": 4.631, "failures": [], "structure_from_the_learned_potential": {"cubic_cell_side_angstrom": 10.721, "positions_angstrom": {"Al": [[8.195, 10.324, 9.98], [6.122, 8.316, 7.168], [8.941, 7.41, 0.447], [1.228, 7.806, 5.416], [4.28, 9.85, 0.354], [5.097, 0.648, 5.887], [1.228, 9.427, 10.306], [9.666, 2.287, 0.788], [3.912, 6.136, 7.877], [2.149, 3.553, 1.564], [6.085, 7.493, 9.869], [2.91, 6.144, 2.835], [0.759, 6.663, 8.576], [9.413, 9.638, 4.801], [8.574, 6.681, 3.505], [10.224, 8.908, 7.773], [6.491, 3.164, 4.306], [2.913, 7.059, 10.642]], "N": [[10.324, 6.291, 10.122], [1.674, 6.571, 1.342], [9.712, 7.02, 7.657], [0.241, 9.064, 1.117], [8.231, 9.11, 0.812], [9.847, 6.631, 2.005], [8.53, 4.54, 8.509], [8.978, 5.602, 4.998], [7.692, 6.708, 10.074], [2.933, 3.826, 10.644], [8.325, 2.901, 4.859], [2.156, 2.29, 8.419], [0.212, 9.338, 5.986], [2.437, 3.606, 6.126]], "O": [[1.015, 7.776, 3.669], [6.144, 2.027, 2.681], [8.472, 2.0, 7.4], [0.392, 1.067, 4.694], [4.036, 5.998, 6.04], [8.138, 3.03, 0.907], [6.911, 0.704, 9.515], [6.955, 4.325, 2.958], [4.334, 0.316, 1.581], [8.521, 0.086, 5.66], [6.459, 1.659, 5.49], [0.069, 3.678, 4.098], [5.449, 8.246, 5.551], [0.403, 4.052, 1.091], [0.226, 0.789, 7.439], [1.135, 6.178, 6.386], [10.358, 3.775, 6.602], [9.29, 0.546, 0.461], [4.487, 6.212, 0.089], [5.734, 10.229, 7.132], [4.024, 7.275, 3.508], [1.135, 0.398, 10.012], [5.609, 8.569, 0.665], [2.853, 8.808, 0.138], [2.463, 5.215, 4.193], [2.014, 2.453, 2.876], [5.682, 3.807, 0.612], [2.412, 0.672, 6.185], [2.551, 6.682, 8.968], [3.595, 4.693, 2.045], [9.272, 9.829, 8.792], [9.455, 9.933, 3.109], [10.342, 1.766, 2.289], [4.892, 3.832, 4.748], [6.657, 9.004, 8.954], [2.844, 8.252, 5.74], [4.608, 0.391, 4.24], [7.311, 7.076, 6.876], [7.251, 7.45, 2.626], [8.84, 7.965, 4.916], [6.474, 10.071, 2.692], [1.242, 4.693, 8.377], [4.445, 1.852, 6.961], [4.434, 10.455, 9.469], [3.922, 4.466, 8.323], [10.236, 2.434, 9.333], [5.105, 7.291, 8.348], [0.877, 8.505, 8.827]], "Si": [[0.549, 7.735, 2.143], [2.897, 2.092, 6.894], [2.62, 3.811, 9.013], [8.044, 1.591, 5.876], [5.859, 10.477, 8.769], [1.129, 4.559, 6.703], [4.315, 4.627, 0.552], [9.259, 3.193, 8.118], [0.779, 1.402, 8.839], [8.838, 6.052, 9.017], [0.857, 0.245, 6.029], [0.546, 2.211, 3.509], [9.509, 4.013, 5.041], [6.842, 8.776, 1.813], [9.571, 10.011, 1.528], [6.798, 3.335, 1.706], [8.719, 6.812, 6.196], [3.55, 4.549, 5.183], [4.127, 7.535, 5.1], [0.152, 5.646, 0.891], [5.326, 0.526, 2.823]]}}, "structure_relaxed_by_dft": {"cubic_cell_side_angstrom": 10.613, "positions_angstrom": {"Al": [[8.042, 10.11, 9.894], [6.2, 8.167, 7.028], [8.919, 7.335, 0.361], [1.293, 7.776, 5.36], [4.157, 9.804, 0.313], [5.084, 0.62, 5.789], [1.104, 9.26, 10.158], [9.716, 2.153, 0.781], [3.903, 6.13, 7.787], [2.185, 3.557, 1.541], [5.99, 7.417, 9.778], [2.792, 6.118, 2.835], [0.757, 6.55, 8.407], [9.232, 9.538, 4.864], [8.098, 6.03, 3.081], [10.008, 8.731, 7.619], [6.459, 3.177, 4.302], [2.864, 6.984, 10.554]], "N": [[10.218, 6.14, 9.939], [1.594, 6.385, 1.309], [9.537, 6.835, 7.57], [0.092, 8.781, 1.049], [8.065, 8.938, 0.844], [9.643, 6.353, 1.905], [8.374, 4.382, 8.455], [8.886, 5.853, 4.775], [7.592, 6.596, 9.983], [2.978, 3.826, 10.545], [8.139, 3.213, 5.06], [2.189, 2.242, 8.397], [0.234, 9.253, 5.895], [2.511, 3.564, 6.087]], "O": [[1.037, 7.543, 3.615], [6.181, 2.138, 2.652], [8.248, 1.818, 7.463], [0.538, 1.219, 4.719], [4.043, 5.987, 5.944], [8.21, 3.0, 0.871], [6.826, 0.719, 9.466], [7.144, 4.451, 2.832], [4.337, 0.454, 1.474], [8.755, 0.442, 5.405], [6.457, 1.591, 5.32], [10.451, 3.685, 3.759], [5.526, 8.166, 5.404], [0.405, 3.842, 0.967], [0.205, 0.832, 7.387], [1.271, 6.251, 6.451], [10.367, 4.02, 6.278], [9.115, 0.457, 0.529], [4.495, 6.211, 0.072], [5.769, 10.104, 7.012], [4.0, 7.21, 3.406], [1.126, 0.359, 9.986], [5.47, 8.532, 0.658], [2.743, 8.727, 0.169], [2.384, 5.168, 4.196], [2.05, 2.53, 2.892], [5.734, 3.865, 0.606], [2.439, 0.597, 6.228], [2.532, 6.585, 8.9], [3.621, 4.708, 2.06], [9.242, 9.684, 8.781], [9.354, 9.537, 3.15], [10.377, 1.52, 2.255], [4.905, 3.887, 4.596], [6.68, 8.942, 8.897], [2.908, 8.284, 5.593], [4.514, 0.496, 4.145], [7.042, 6.583, 6.927], [6.993, 7.317, 2.661], [8.314, 8.372, 5.767], [6.401, 10.01, 2.676], [1.254, 4.601, 8.278], [4.492, 1.826, 6.9], [4.355, 10.328, 9.296], [3.956, 4.455, 8.226], [10.071, 2.267, 9.419], [5.015, 7.362, 8.252], [0.841, 8.379, 8.644]], "Si": [[0.413, 7.491, 2.138], [2.931, 2.045, 6.866], [2.654, 3.794, 8.918], [7.997, 1.741, 5.843], [5.805, 10.382, 8.646], [1.213, 4.58, 6.595], [4.334, 4.64, 0.565], [8.837, 2.901, 8.448], [0.806, 1.355, 8.792], [8.704, 5.926, 8.897], [0.859, 0.266, 5.988], [0.565, 2.228, 3.454], [9.438, 4.227, 4.935], [6.686, 8.653, 1.826], [9.401, 9.808, 1.573], [6.868, 3.35, 1.629], [8.453, 6.771, 6.177], [3.556, 4.528, 5.119], [4.167, 7.503, 4.987], [0.103, 5.445, 0.789], [5.289, 0.605, 2.755]]}}, "run_times": ["melt and quench on the learned potential PET-MAD-S 1.6 (with VASP's single points, to correct its pressure), 6 runs (101 atoms): 5,121 to 6,447 s each on 4 vCPUs (AMD EPYC, Intel Xeon).", "r²SCAN+rVV10 relaxation in VASP, 6 runs (101 atoms): 286 to 948 s each on 16 vCPUs (AMD EPYC, Intel Xeon).", "r²SCAN response to a field in VASP, 4 runs (101 atoms): 826 to 967 s each on 16 vCPUs (AMD EPYC).", "r²SCAN+rVV10 force constants in VASP, 4 runs (101 atoms): 398 to 612 s each on 16 vCPUs (AMD EPYC, Intel Xeon).", "r²SCAN+rVV10 elastic constants in VASP, 5 runs (101 atoms): 545 to 717 s each on 16 vCPUs (AMD EPYC, Intel Xeon).", "HSE06 levels in VASP, 4 runs (101 atoms): 97 to 167 s each on 16 vCPUs (AMD EPYC).", "r²SCAN optical spectrum in VASP, 4 runs (101 atoms): 378 to 515 s each on 16 vCPUs (AMD EPYC, Intel Xeon).", "r²SCAN+rVV10 elastic constants in VASP, with no result: 578 s on 16 vCPUs (AMD EPYC)."]}